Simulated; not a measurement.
{"formula": "YMg4Cu2", "space_group": "P4_2/mnm", "property": "orbital make-up of the electronic states", "method": {"name": "r²SCAN, with Löwdin's projections of the states", "program": "our DFT code", "known_error": "In our tests on 61 crystals, our DFT code and VASP agreed within 0.05 eV on a centre and 1 point on a share nine times in ten, but another choice of orbitals often changes a share by 10 to 60% of itself, and typically moves a centre by 0.1 eV, or by 0.3 for an early metal's d and 0.7 for a metal's p."}, "notes": ["Our DFT code projects the states on free atoms' orbitals, made orthogonal by Löwdin's method, and our own script averages over energy, so counts and shares are approximate.", "A shell's centre is the mean energy of the middle 80% of its filled states, over all its element's atoms, and its marks are the means around their 10% and 90% points. Its count includes its share of the bonds, so a formally empty shell has one too.", "Energies are from the Fermi level, and states are counted down to −12 eV, or −17 for Y 4d. A shell may have gaps between its marks, so its centre is a mean and needn't be a level. Weight in a distant band can pull a mark far out, and the centre too.", "Densities of states are of both spins, and are converged to about 5%, except beside narrow peaks and in dips. Those at the Fermi level are averaged over about 0.1 eV, so beside a steep edge they take in its tail.", "The d shell of Y is wide enough to take in part of the neighbours' states, so its weight in the filled states and at the Fermi level can be too high."], "caution": "Some of these results are doubtful; see the notes after them.", "values": {"filled_shells": {"Y 4d": {"electrons_per_atom": 2.5, "centre_eV": -1.63, "lower_mark_eV": -4.0, "upper_mark_eV": -0.2}, "Cu 3d": {"electrons_per_atom": 9.8, "centre_eV": -3.17, "lower_mark_eV": -3.5, "upper_mark_eV": -2.8}}, "states_at_the_fermi_level_per_eV_per_atom": 0.55, "mean_states_per_eV_per_atom_in_ranges_from_the_fermi_level": {"−1.5 to 0 eV": 0.46, "−0.3 to 0 eV": 0.51, "0 to 0.3 eV": 0.52, "0 to 1.5 eV": 0.43}, "shares_at_the_fermi_level_percent": {"Y 4d": 38, "Cu 3d": 4, "the rest": 58}, "states_at_the_fermi_level_per_eV_per_atom_of_its_element": {"Y 4d": 1.46, "Cu 3d": 0.071}}, "structure": {"cell": {"a": 8.944, "c": 3.538}, "sites": [["Y", "2a", 0, 0, 0], ["Mg", "8i", 0.179, 0.5859, 0], ["Cu", "4f", 0.3142, 0.3142, 0]], "relaxed_in": "r²SCAN", "starting_structure": "a calculated one from the Alexandria database"}, "ground_state": {"method": "r²SCAN", "program": "our DFT code", "energy_above_hull_meV_per_atom": 41, "magnetic_order": "none"}, "notes_on_the_results": {"notes": ["Within 1.5 eV of the Fermi level the density of states, per eV and atom and averaged over about 0.1 eV, is highest (0.57) at +0.05 eV. Within 1.5 eV of the Fermi level it is lowest (0.30) at +1.05 eV.", "The rest of the states lies in shells that aren't named, such as most elements' outer s, or in no orbital, as between the atoms. At the Fermi level it is so large that the named shells are a poor description. Most metals' empty p shells aren't projected on, so their neighbours' counts and shares take in part of that weight."]}, "run_times": {"this_property": ["Our DFT code, r²SCAN single point with density of states (14 atoms, 160 k-points, 1,216-point k-mesh for the density of states): 48 s on 16 vCPUs (Intel Xeon)."]}}